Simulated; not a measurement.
{"formula": "SnF3", "space_group": "P-1", "property": "electric field gradients and quadrupole couplings", "method": {"name": "r²SCAN+rVV10", "program": "dft", "known_error": "In our tests on 74 crystals, 83 quadrupole couplings of various elements lay typically 10% from the measured ones, and within 25% four times in five, though small ones can be far off."}, "notes": ["The gradients are for atoms at rest. Vzz is the tensor's principal value of largest size. A site's number counts its element's sites in the structure's order.", "Spin–orbit coupling is left out, which can move the gradients at and beside Sn. In our tests it moved some heavy elements' by next to nothing, and Bi's in Bi₂Se₃ by over half.", "The remaining notes are on the crystal's structure and ground state.", "The gap of a halide in r²SCAN+rVV10 is typically 25 to 35% too narrow, by our tests."], "caution": "The crystal's structure or ground state is in some doubt; see the notes after the results.", "values": {"sites": {"Sn1": {"Vzz_1e21_V_per_m2": -19.2, "asymmetry": 0.31}, "Sn2": {"Vzz_1e21_V_per_m2": 15.2, "asymmetry": 0.18}, "F1": {"Vzz_1e21_V_per_m2": 14.5, "asymmetry": 0.21, "Vzz_axis": "towards a neighbouring Sn"}, "F2": {"Vzz_1e21_V_per_m2": 13.0, "asymmetry": 0.18, "Vzz_axis": "towards a neighbouring Sn"}, "F3": {"Vzz_1e21_V_per_m2": 12.9, "asymmetry": 0.39, "Vzz_axis": "towards a neighbouring Sn"}, "F4": {"Vzz_1e21_V_per_m2": 12.9, "asymmetry": 0.11, "Vzz_axis": "towards a neighbouring Sn"}, "F5": {"Vzz_1e21_V_per_m2": 16.3, "asymmetry": 0.02, "Vzz_axis": "along a (towards a neighbouring Sn)"}, "F6": {"Vzz_1e21_V_per_m2": 10.1, "asymmetry": 0.38, "Vzz_axis": "at 19° to its shortest bond (to Sn)"}}}, "structure": {"cell": {"a": 4.019, "b": 7.728, "c": 8.423, "alpha": 69.45, "beta": 75.17, "gamma": 75.67}, "sites": [["Sn", "2i", 0.0587, 0.2617, 0.2393], ["Sn", "2i", 0.2528, 0.7458, 0.257], ["F", "2i", 0.1015, 0.824, 0.4658], ["F", "2i", 0.3961, 0.6859, 1.042], ["F", "2i", 0.19, 0.0167, 0.1317], ["F", "2i", 0.3128, 0.4811, 0.3825], ["F", "2i", 0.2456, 0.2517, 0.7485], ["F", "2i", 0.5417, 0.1297, 0.3105]], "relaxed_in": "r²SCAN+rVV10", "starting_structure": "a calculated one from the Materials Project"}, "ground_state": {"method": "r²SCAN+rVV10", "program": "dft", "energy_above_hull_meV_per_atom": 39, "magnetic_order": "none"}, "notes_on_the_results": {"notes": ["By Löwdin's projections, F1's p orbital along the axis of Vzz holds 1.73 electrons, and the two across it 1.94 each on average; F2's p orbital along the axis of Vzz holds 1.75 electrons, and the two across it 1.94 each on average; F5's p orbital along the axis of Vzz holds 1.73 electrons, and the two across it 1.95 each on average. These counts move charge from anions to cations, so they compare only between sites with like neighbours, and to about 0.03 electron. In our tests such counts followed large changes of a gradient, but not always those of about 10%.", "The remaining notes are on the crystal's structure and ground state.", "The crystal's relaxation moved far from the starting structure.", "The crystal lies 39 meV per atom above another structure of this formula, one built by analogy with a form of SnGeF₆, in space group C2/c."]}, "run_times": {"this_property": ["r²SCAN+rVV10 single point with electric field gradients (16 atoms, 160 k-points): 18 s on 16 vCPUs (Intel Xeon).", "r²SCAN+rVV10 single point (16 atoms, 160 k-points): 25 s on 16 vCPUs (Intel Xeon).", "Together these used 11 vCPU-minutes."]}}